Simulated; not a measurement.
{"step": "C2H5* → CH3* + CH2*", "face": "Rh(211)", "about": "Part of a network of reactions for the thermal atomic layer deposition of Rh on itself. The slab was cut from the crystal at rev-vdW-DF2's lattice (a = 3.811 Å), and is 8.4 Å thick, with its lowest 50% of atoms held. It has (111) terraces three atoms wide, between (100) steps. In rev-vdW-DF2's tests of this slab with Cl, CO and an adatom, a finer k-mesh than the energies' moved an energy of adsorption by up to 0.02 eV (1.3%), a wider cell (where the site was the same) by 0.006 eV (0.4%), and more held layers by 0.03 eV (1.7%), where the percentages are of those energies' mean size. The clean slab has no moment in rev-vdW-DF2, but r²SCAN+rVV10 has a magnetic state that is 2 meV an atom lower, which isn't used.", "method": "Plane-wave PAW DFT in our DFT code. rev-vdW-DF2 made the structures and vibrations, from starts that learned potentials proposed, and r²SCAN+rVV10, optB88-vdW and RPBE are single points on those structures. optB88-vdW is close kin to rev-vdW-DF2, so their agreement shows little, and RPBE has no dispersion, so it binds large fragments too weakly. A star marks what is adsorbed. Each fragment is alone in its cell on a clean face, where a film that grows is crowded and rough. Energies are electronic, with no zero-point energy unless they say so. The slab is Rh72, with its lowest 36 atoms held, in a cell of 1.07 nm² by 25 Å, with a dipole correction. Its k-mesh is 2×2 shifted for structures and 3×3 for energies, which are extrapolated from a Gaussian smearing of 0.2 eV. Each energy had a search for lower electronic states. rev-vdW-DF2's also tested for a magnet, and the other methods have spin only where it found one. Wavenumbers are with the slab held still, so by the reduced mass the stretch of a bond to one of its atoms is too low, by up to about half where that atom is much the lighter. Reactants and products are each at their lowest found, and apart, from runs that aren't among those timed here. Atoms count as bonded within 1.22 times the sum of their covalent radii plus 0.1 Å, and hollows of different stacking aren't told apart.", "search": "The learned potential PET-MAD began 18 scans and 40 guesses with the bonds half made, and refined the lowest, which it also tried at 24 other places. Another learned potential climbed from 32 copies of the lowest tops. DFT tried 4 of the lowest paths, and a lower one may exist. Moves between sites and conformers are taken to be faster than the step. One calculator jumped between all these structures, which is the likely cause of any warning on its trajectory's energy.", "known_errors": ["Against 15 barriers of small molecules on Ru, Rh, Ir and NiAl, derived from measurements (three are those of functionals that match molecular beams, one of them RPBE), the mean absolute error was 0.41 eV (46% of the mean size) in rev-vdW-DF2, 0.50 (55%) in r²SCAN+rVV10, 0.35 (39%) in optB88-vdW and 0.16 (18%) in RPBE. On average rev-vdW-DF2 put the 7 from the gas 0.56 eV (77%) too low, the 5 splittings on the surface 0.29 eV (31%) too low and the 3 recombinations 0.28 eV (22%) too high. In rev-vdW-DF2, 29 differences between them of over 0.2 eV (0.87 on average) were 58% off, and 86% had the right sign. So rev-vdW-DF2 missed our pass mark (0.2 eV and 25%, with differences under 50% off and 85% right in sign). RPBE met it. Trends between faces are barely tested. No measured case had a halogen, a precursor or a large ligand, or was on Mo or a silicide.", "A random 162 steps were searched again on PET-MAD alone, about three times as hard and from another seed. In rev-vdW-DF2 its top was over 0.1 eV lower (about 14% of a typical barrier) in 24, and that much higher in 11. Only 10 of the lower ones were converged saddles that lead to the products, and those were at most 0.5 eV lower.", "As a test of the program alone, VASP made r²SCAN+rVV10 single points on the same structures for 1099 steps of smaller fragments without spin. Its barriers differed from our DFT code's by a mean 0.004 eV (0.6% of their mean size), and by at most 0.03."], "outcome": "The top is a saddle that was converged on DFT's forces, with a negative curvature along its mode. DFT relaxations from its two sides gave the structures before and after it. Those could stop at 0.05 eV/Å, so either may be a shelf and no true minimum.", "top_above_the_reactants_eV": {"rev-vdW-DF2": 0.97, "r²SCAN+rVV10": 0.99, "optB88-vdW": 0.99, "RPBE": 1.03, "range": "0.06 eV, 6% of their mean size (0.02 eV without RPBE)"}, "reaction_energy_eV": {"rev-vdW-DF2": -0.04, "r²SCAN+rVV10": -0.09, "optB88-vdW": -0.02, "RPBE": 0.01, "range": "0.10 eV, of values near zero (0.07 eV without RPBE)", "signs": "too near zero to tell"}, "rates": {"about": "By transition-state theory, at kT/h over the highest in free energy of the top and the two sides, with no tunnelling, diffusion or count of equivalent paths. Where two fragments meet, a constant is per site, and is to be multiplied by both coverages. The adsorbate's atoms vibrate harmonically on a rigid slab, with imaginary modes and those under 50 cm⁻¹ raised to that, which understates the entropy of what is loosely bound.", "°C": [200, 300, 400], "forward": {"rev-vdW-DF2_zero_point_change_to_the_top_eV": -0.08, "rev-vdW-DF2_prefactor_over_the_top_at_300_°C_per_s": "6.1e+12", "log10_rate_constant_per_s": {"rev-vdW-DF2": [3.3, 5.0, 6.2], "r²SCAN+rVV10": [3.1, 4.8, 6.1], "optB88-vdW": [3.0, 4.7, 6.0], "RPBE": [2.6, 4.4, 5.7], "range": [0.7, 0.6, 0.5], "range_without_RPBE": [0.3, 0.3, 0.2]}}, "backward": {"rev-vdW-DF2_zero_point_change_to_the_top_eV": 0.04, "rev-vdW-DF2_prefactor_over_the_top_at_300_°C_per_s": "6.2e+12", "log10_rate_constant_per_s": {"rev-vdW-DF2": [1.6, 3.6, 4.9], "r²SCAN+rVV10": [0.8, 2.9, 4.4], "optB88-vdW": [1.6, 3.5, 4.9], "RPBE": [1.5, 3.5, 4.9], "range": [0.8, 0.7, 0.5], "range_without_RPBE": [0.8, 0.7, 0.5]}}}, "in_rev-vdW-DF2": {"apart": {"C2H5*": "C to 2 Rh; H to 1 Rh", "CH2*": "C to 2 Rh", "CH3*": "C to 2 Rh; H to 1 Rh"}, "along_the_path": {"before": {"eV_against_the_top_on_the_structures_mesh": -0.86, "parting_C1–C4_Å": 1.5, "bonded": "C to 2 Rh; H to 1 Rh (×2); C to 1 Rh"}, "top": {"eV_against_the_top_on_the_structures_mesh": 0.0, "parting_C1–C4_Å": 1.98, "bonded": "C to 2 Rh; C to 1 Rh"}, "after": {"eV_against_the_top_on_the_structures_mesh": -0.85, "parting_C1–C4_Å": 2.87, "bonded": "C to 2 Rh (×2); H to 1 Rh"}}, "at_the_top": {"bonds_to_the_slab_Å": {"C1–Rh(s)": [2.07, 2.1], "C4–Rh(s)": [2.18]}, "own_bonds_Å": {"C1–H2": 1.1, "C1–H3": 1.1, "C4–H5": 1.1, "C4–H6": 1.13, "C4–H7": 1.09}, "bader_charge_e": -0.17, "bader_charges_e": {"C1": -0.23, "H2": 0.05, "H3": 0.05, "C4": -0.15, "H5": 0.05, "H6": 0.02, "H7": 0.04}, "work_function_eV": {"clean": 5.15, "with_it": 4.64}, "d_band_centre_of_the_bonded_atoms_when_clean_eV": -1.6, "largest_move_of_a_slab_atom_Å": 0.12, "wavenumbers_cm-1": "494i 59 107 186 222 351 478 623 671 784 920 980 1160 1307 1324 1380 2541 2931 2999 3023 3081", "structure_Å": "C1 0.00 0.00 1.60; H2 -0.71 -0.31 2.38; H3 0.54 0.92 1.87; C4 1.32 -1.35 2.21; H5 1.65 -0.61 2.94; H6 2.28 -1.76 1.78; H7 0.73 -2.15 2.67; Rh(s) -1.32 0.45 0.04; Rh(s) 0.79 -1.18 0.10"}}, "run_times": ["a search for a fragment's poses with the learned potential PET-MAD (79 atoms): 133 s on 16 vCPUs (AMD EPYC).", "a search for a step's saddles with the learned potential PET-MAD (79 atoms): 453 s on 16 vCPUs (AMD EPYC).", "rev-vdW-DF2 search for a saddle and its ends in our DFT code, with the learned potential PET-MAD choosing the steps, 2 runs (79 atoms): 371 to 802 s each on 16 vCPUs (AMD EPYC).", "rev-vdW-DF2 relaxation of a slab in our DFT code (72 atoms): 34 s on 16 vCPUs (AMD EPYC).", "rev-vdW-DF2 single point on a slab in our DFT code, with a search for lower electronic states, 3 runs (72 to 79 atoms): 25 to 513 s each on 16 vCPUs (AMD EPYC).", "r²SCAN+rVV10 single point on a slab in our DFT code, with a search for lower electronic states, 2 runs (72 to 79 atoms): 122 to 164 s each on 16 vCPUs (AMD EPYC).", "optB88-vdW single point on a slab in our DFT code, with a search for lower electronic states, 2 runs (72 to 79 atoms): 38 to 59 s each on 16 vCPUs (AMD EPYC).", "RPBE single point on a slab in our DFT code, with a search for lower electronic states, 2 runs (72 to 79 atoms): 29 to 52 s each on 16 vCPUs (AMD EPYC).", "searches for saddles and their ends with a learned potential, and not DFT (79 atoms): 14 s on one shared H100.", "rev-vdW-DF2 force constants of an adsorbate by finite differences in our DFT code, 2 runs (79 atoms): 289 to 386 s each on 16 vCPUs (AMD EPYC)."]}